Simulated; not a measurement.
{"material": "amorphous SiO₂/largely crystalline HfO₂ with an oxide layer of 50% Ac and 50% Tl, at 3.6×10¹⁴ cations/cm²", "family": "thinner and thicker dipole layers between amorphous silica and largely crystalline hafnia", "design": {"dopant": "Ac", "codopant": "Tl", "share": 50, "cations": 4}, "added_cations_1e14_per_cm2": {"Ac": 1.81, "Tl": 1.81}, "method": "Learned potentials made this structure. NEP89 quenched the two films, and PET-MAD relaxed them, and then, with every mass set to 25 u, melted the middle of the stack at 5000 K, held it at 3200 K for 4.5 ps, cooled it to 1400 K in 9 ps and then to 100 K, and relaxed it. r²SCAN at 500 eV (PAW, Γ point, dipole correction) then relaxed it for up to 12 steps, towards 0.12 eV/Å. Atoms tagged 0 stayed where the potentials put them, and those tagged 2 moved as one body. The undoped stacks' and crystalline oxides' values were calculated beforehand in the DFT code, with the same PAW files. A threshold shift is the vacuum step of a blank, which is the same stack with a layer of HfO₂, less this stack's. The blank's layer has as many cations as this one. What HSE06 adds to the blank is taken from a blank with eight. No cell was tested for whether bonds still join the silica to the hafnia.", "check_against_measurements": "At this dose the method failed its check. With La, Al and Y, mean shifts from the blank were 0.165 V off, where predicting no shift gives 0.166, though the three came out in the measured order. From the stack with no layer, which wasn't the check's zero, they were 0.05 V off. The measured values were interpolated or scaled from other doses, and the other elements and quantities are unchecked at this one. No measured shift was compared for Ac. No measured shift was compared for Tl.", "limits": "There is no silicon channel, gate metal or fixed charge, and the layer was put at the interface by hand. The potentials have no explicit long-range electrostatics. PET-MAD's energies favour large dipoles more than r²SCAN's do, so it probably exaggerates differences between layers. The slab's free faces can set its gap. The melt's height is fixed by an assumed volume for each oxide, which the added thickness mostly repeats.", "note": "This is one small glass. Its step scatters from glass to glass by 0.6 to 1.2 V, depending on the layer, so only the mean of many is a prediction. A state's shares are as the DFT code divides it among the atoms, and another division would give other shares.", "zero_of_the_shifts": "The blank only adds HfO₂ to HfO₂, which should shift nothing, yet its vacuum step lies 0.21 ± 0.05 V from that of the stack with no layer, for an unknown cause. So the zero of these shifts is unsure by about that much, and those from the blank were mostly more negative than the measured ones.", "threshold_shift_of_all_cells_V": {"mean": -0.551, "standard_error": 0.073, "cells": 127, "mean_from_the_stack_with_no_layer": -0.332}, "r2SCAN": {"vacuum_step_hafnia_less_silica_eV": -0.967, "slab_gap_eV": 4.063, "highest_filled_state_shares": {"O": 0.95, "Si": 0.0, "Hf": 0.04, "Tl": 0.0, "Ac": 0.0}, "lowest_empty_state_shares": {"O": 0.36, "Si": 0.01, "Hf": 0.09, "Tl": 0.52, "Ac": 0.01}, "threshold_shift_V": -0.885, "largest_force_left_eV_per_angstrom": 0.196, "dopants": {"Ac": {"effective_coordination_number": 5.75, "oxygen_bond_angstrom": 2.542, "share_of_its_oxygens_on_Si": 0.33, "share_of_its_oxygens_on_Hf": 0.75}, "Tl": {"effective_coordination_number": 3.81, "oxygen_bond_angstrom": 2.653, "share_of_its_oxygens_on_Si": 0.0, "share_of_its_oxygens_on_Hf": 1.0}}, "Si_O_Si_bridges": 45, "oxygens_on_one_Si": 7, "O_O_bonds": 0}, "structure_from_the_learned_potentials": {"cell_angstrom": [10.5, 10.5, 28.0], "elements": "O O O O Si O Si O O O O O Si O O Si Si Si O Si Si O O O Si O Si O O Si O O O Si O O O O O Si Si O O Si O O O O O Si Si O O O O O O Si Si O Si O O O Si Si O O Si O O Si O O Hf Hf O O O O O O O O O Hf Hf O Hf O Hf Hf Hf Hf O O Hf O Hf O O O O O O O O Hf Hf O Hf Hf Hf O O O Hf O O O O O O Hf O Hf O O O O O O Hf Hf O O O Hf O O O O Hf Hf O O Tl O O Ac Ac Tl", "tags": "10110000110111101011100100001110110111110001000101110100000011100101001011211212112221121211122221221211121222221122222121121111121221211112221211111111", "positions_angstrom": [[2.795, 7.343, 10.631], [8.443, 6.073, 7.727], [6.606, 6.167, 12.076], [4.439, 9.228, 10.524], [9.724, 2.888, 8.208], [2.887, 0.908, 7.913], [4.263, 3.494, 6.881], [10.034, 6.24, 5.717], [0.961, 9.365, 9.842], [0.272, 3.245, 11.086], [4.219, 4.968, 6.214], [9.622, 6.533, 10.31], [3.547, 1.795, 9.088], [4.698, 5.644, 10.253], [0.926, 6.175, 12.335], [7.697, 0.242, 5.738], [1.825, 3.605, 10.754], [8.454, 5.959, 6.094], [5.864, 0.34, 12.062], [5.316, 5.299, 11.691], [7.666, 5.892, 13.461], [3.634, 6.554, 8.076], [2.22, 6.694, 5.911], [10.454, 0.665, 11.585], [1.938, 1.7, 6.826], [7.77, 4.581, 5.504], [6.352, 8.117, 5.998], [4.83, 7.526, 5.854], [7.864, 4.598, 10.154], [5.571, 10.387, 10.582], [8.302, 2.321, 11.58], [3.028, 2.708, 6.125], [8.922, 8.815, 8.915], [8.934, 5.493, 9.243], [8.655, 2.882, 7.021], [9.401, 1.794, 9.36], [4.036, 8.31, 12.989], [4.226, 5.582, 12.896], [2.45, 2.163, 10.234], [9.751, 1.982, 10.924], [7.491, 9.409, 8.381], [9.236, 10.458, 5.295], [0.541, 7.594, 7.812], [0.696, 9.739, 11.378], [6.641, 9.567, 5.266], [3.904, 3.24, 8.473], [10.012, 4.357, 8.843], [6.817, 9.912, 9.728], [6.643, 8.289, 7.581], [3.284, 6.131, 9.63], [7.509, 3.753, 11.531], [2.232, 9.729, 11.954], [7.672, 0.173, 7.372], [10.328, 8.556, 11.991], [0.144, 10.117, 7.579], [0.609, 8.67, 5.411], [5.844, 3.1, 6.71], [0.024, 8.908, 8.66], [0.727, 7.261, 6.212], [7.322, 1.73, 5.186], [10.09, 6.934, 11.866], [2.584, 3.694, 12.177], [2.186, 4.905, 9.83], [1.306, 0.767, 5.654], [0.179, 10.134, 5.949], [3.377, 8.574, 11.53], [0.671, 2.4, 7.627], [7.927, 4.305, 13.0], [3.73, 6.478, 6.478], [7.495, 7.1, 5.452], [4.819, 1.152, 9.815], [7.357, 3.101, 6.092], [4.87, 6.557, 16.52], [3.354, 4.201, 15.059], [7.313, 7.21, 22.386], [3.026, 5.414, 16.893], [2.388, 6.921, 18.075], [8.461, 1.96, 22.814], [5.843, 3.713, 11.574], [8.787, 3.712, 21.001], [7.22, 2.31, 18.479], [3.029, 1.32, 14.85], [3.21, 5.456, 22.811], [0.813, 3.707, 20.808], [0.774, 8.96, 22.766], [5.584, 7.276, 18.665], [8.769, 3.709, 18.732], [8.462, 8.958, 22.814], [5.606, 3.672, 18.555], [6.061, 3.712, 20.801], [5.876, 0.388, 18.584], [4.287, 2.517, 15.777], [0.493, 7.055, 18.529], [7.313, 3.71, 22.387], [3.216, 8.964, 22.81], [6.02, 8.962, 22.755], [4.652, 8.962, 21.281], [8.373, 5.495, 15.057], [9.904, 8.961, 21.292], [3.215, 1.961, 22.81], [5.519, 1.064, 16.728], [3.532, 3.71, 20.993], [9.48, 0.568, 16.468], [4.881, 9.091, 19.026], [0.477, 4.296, 14.353], [3.537, 7.211, 21.001], [7.226, 5.002, 18.432], [4.652, 1.962, 21.28], [7.316, 0.209, 22.387], [0.771, 1.962, 22.769], [9.904, 1.961, 21.293], [2.066, 3.709, 22.391], [9.387, 0.12, 18.348], [9.926, 5.401, 19.173], [8.785, 7.213, 20.996], [6.016, 5.461, 22.758], [2.066, 7.21, 22.391], [6.063, 7.209, 20.799], [0.815, 7.213, 20.807], [6.094, 3.884, 16.438], [3.536, 0.213, 20.994], [4.71, 5.499, 19.133], [4.722, 1.934, 19.242], [2.07, 0.21, 22.392], [1.261, 4.594, 17.145], [4.448, 6.953, 14.352], [10.266, 6.906, 16.713], [3.808, 3.62, 17.534], [9.8, 1.958, 19.17], [0.768, 5.465, 22.759], [7.589, 10.011, 18.395], [8.458, 5.463, 22.81], [4.649, 5.46, 21.283], [2.064, 5.054, 13.602], [6.02, 1.963, 22.754], [7.106, 7.403, 17.529], [9.099, 3.613, 16.786], [10.226, 5.063, 15.967], [10.254, 8.917, 19.002], [8.788, 0.21, 21.001], [0.814, 0.209, 20.811], [6.063, 0.21, 20.801], [6.903, 5.778, 16.403], [9.9, 5.464, 21.286], [8.894, 6.789, 12.923], [5.597, 2.337, 14.276], [1.197, 10.113, 15.352], [2.592, 6.574, 14.996], [6.437, 6.57, 14.457], [4.025, 1.629, 12.694], [7.631, 2.016, 15.561], [1.941, 2.221, 18.663]]}, "structure_after_r2SCAN": {"cell_angstrom": [10.5, 10.5, 28.0], "elements": "O O O O Si O Si O O O O O Si O O Si Si Si O Si Si O O O Si O Si O O Si O O O Si O O O O O Si Si O O Si O O O O O Si Si O O O O O O Si Si O Si O O O Si Si O O Si O O Si O O Hf Hf O O O O O O O O O Hf Hf O Hf O Hf Hf Hf Hf O O Hf O Hf O O O O O O O O Hf Hf O Hf Hf Hf O O O Hf O O O O O O Hf O Hf O O O O O O Hf Hf O O O Hf O O O O Hf Hf O O Tl O O Ac Ac Tl", "tags": "10110000110111101011100100001110110111110001000101110100000011100101001011211212112221121211122221221211121222221122222121121111121221211112221211111111", "positions_angstrom": [[2.726, 7.354, 10.632], [8.443, 6.073, 7.727], [6.518, 6.286, 12.068], [4.49, 9.104, 10.603], [9.724, 2.888, 8.208], [2.887, 0.908, 7.913], [4.263, 3.494, 6.881], [10.034, 6.24, 5.717], [0.952, 9.411, 9.825], [0.211, 3.291, 11.07], [4.219, 4.968, 6.214], [9.586, 6.566, 10.312], [3.513, 1.804, 9.112], [4.692, 5.677, 10.203], [0.732, 6.188, 12.403], [7.697, 0.242, 5.738], [1.771, 3.646, 10.787], [8.454, 5.959, 6.094], [5.833, 0.308, 12.092], [5.26, 5.39, 11.675], [7.557, 6.052, 13.456], [3.634, 6.554, 8.076], [2.22, 6.694, 5.911], [10.429, 0.713, 11.576], [1.938, 1.7, 6.826], [7.77, 4.581, 5.504], [6.352, 8.117, 5.998], [4.83, 7.526, 5.854], [7.834, 4.648, 10.13], [5.539, 10.334, 10.621], [8.269, 2.41, 11.591], [3.028, 2.708, 6.125], [8.919, 8.82, 8.912], [8.932, 5.506, 9.242], [8.655, 2.882, 7.021], [9.364, 1.812, 9.363], [3.85, 8.197, 13.068], [4.101, 5.593, 12.789], [2.432, 2.228, 10.253], [9.702, 2.024, 10.93], [7.491, 9.409, 8.381], [9.236, 10.458, 5.295], [0.541, 7.594, 7.812], [0.706, 9.8, 11.363], [6.641, 9.567, 5.266], [3.904, 3.24, 8.473], [10.012, 4.357, 8.843], [6.778, 9.937, 9.702], [6.643, 8.289, 7.581], [3.257, 6.158, 9.635], [7.513, 3.86, 11.544], [2.246, 9.794, 11.912], [7.672, 0.173, 7.372], [10.332, 8.62, 11.964], [0.144, 10.117, 7.579], [0.609, 8.67, 5.411], [5.844, 3.1, 6.71], [0.024, 8.908, 8.66], [0.727, 7.261, 6.212], [7.322, 1.73, 5.186], [9.965, 7.032, 11.875], [2.412, 3.737, 12.263], [2.164, 4.928, 9.855], [1.306, 0.767, 5.654], [0.179, 10.134, 5.949], [3.335, 8.553, 11.58], [0.671, 2.4, 7.627], [7.958, 4.499, 12.961], [3.73, 6.478, 6.478], [7.495, 7.1, 5.452], [4.721, 1.092, 9.883], [7.357, 3.101, 6.092], [4.712, 6.778, 16.607], [3.501, 4.734, 15.056], [7.038, 7.568, 22.531], [2.774, 5.852, 17.02], [2.077, 7.33, 18.165], [8.186, 2.318, 22.958], [5.844, 3.804, 11.607], [8.512, 4.069, 21.146], [6.91, 2.759, 18.713], [2.939, 1.838, 14.816], [2.936, 5.814, 22.956], [0.538, 4.065, 20.953], [0.499, 9.318, 22.911], [5.51, 7.526, 18.764], [8.418, 4.133, 18.938], [8.187, 9.316, 22.959], [5.274, 4.062, 18.678], [5.787, 4.07, 20.946], [5.66, 0.769, 18.752], [4.203, 2.929, 15.82], [0.188, 7.4, 18.66], [7.038, 4.068, 22.532], [2.942, 9.322, 22.955], [5.746, 9.32, 22.9], [4.378, 9.32, 21.425], [8.275, 5.766, 15.046], [9.63, 9.319, 21.436], [2.941, 2.319, 22.954], [5.182, 1.436, 16.942], [3.257, 4.068, 21.138], [9.791, 0.969, 16.727], [4.846, 9.387, 19.141], [0.38, 4.341, 14.569], [3.262, 7.569, 21.146], [6.868, 5.493, 18.642], [4.377, 2.32, 21.425], [7.041, 0.567, 22.532], [0.497, 2.32, 22.913], [9.629, 2.319, 21.438], [1.791, 4.067, 22.535], [9.342, 0.521, 18.518], [9.637, 5.765, 19.338], [8.51, 7.571, 21.14], [5.741, 5.819, 22.903], [1.791, 7.568, 22.536], [5.788, 7.567, 20.944], [0.54, 7.571, 20.952], [5.954, 4.184, 16.617], [3.261, 0.571, 21.138], [4.385, 5.879, 19.268], [4.447, 2.289, 19.381], [1.796, 0.568, 22.537], [1.066, 4.892, 17.297], [4.216, 6.791, 14.428], [9.959, 7.152, 16.864], [3.565, 3.998, 17.566], [9.493, 2.384, 19.317], [0.494, 5.823, 22.904], [7.468, 10.805, 18.053], [8.184, 5.821, 22.955], [4.375, 5.818, 21.427], [1.845, 5.108, 13.657], [5.745, 2.321, 22.899], [6.938, 7.752, 17.5], [8.783, 4.088, 16.99], [10.057, 5.331, 16.074], [9.902, 9.213, 19.191], [8.514, 0.568, 21.146], [0.54, 0.567, 20.956], [5.789, 0.568, 20.946], [6.797, 6.056, 16.446], [9.625, 5.822, 21.431], [8.729, 7.029, 12.896], [5.623, 2.554, 14.458], [1.196, 10.561, 15.291], [2.242, 6.743, 15.089], [6.238, 6.586, 14.459], [4.182, 1.869, 12.702], [7.47, 2.131, 16.012], [1.672, 2.709, 18.716]]}, "run_times": ["melt and quench of 2 cells with the learned potential PET-MAD, 64 runs (152 atoms): 2,760 to 8,044 s each on 4 vCPUs (AMD EPYC).", "r²SCAN relaxation, 127 runs (152 atoms): 263 to 1,882 s each on 16 vCPUs (AMD EPYC, Intel Xeon).", "HSE06 single point, 4 runs (152 atoms): 665 to 1,235 s each on 16 vCPUs (AMD EPYC, Intel Xeon)."]}